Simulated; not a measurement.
{"formula": "DyMn12", "space_group": "I-4m2", "property": "magnetic moments under pressure", "method": {"name": "r²SCAN, from cells of slightly less and more volume with the shape and atoms relaxed, at 0 K", "program": "our DFT code", "known_error": "In our tests of r²SCAN on three strongly magnetic metals, the net moment's fall with pressure was within 12% of the measured one in two of them, but three times too small in YFe₂, and in 29 crystals whose d ln m/d ln V was 1 or more, another meta-GGA found no magnetic order in half, and typically differed by a factor of two in the rest; none of those tests used our PAW files with 4f in the core."}, "notes": ["r²SCAN can give V, Cr or Mn moments that are too large, or that the real metal lacks, and may then make it far too soft. In one test, on ten metals in which a third or more of the atoms were of those elements and had at least 1 μB, three bulk moduli were 24 to 43% below the measured ones, and the rest within 18%.", "The remaining notes are on the crystal's structure and ground state.", "Dy is calculated as trivalent, with its 4f electrons held in the core, so their moment and levels are left out. Its PAW file is pslibrary's, regenerated with an added f projector that was set by agreement with VASP.", "r²SCAN can give a metal moments that are too large, or that the real one lacks, and can choose the wrong order.", "r²SCAN's large moments on Mn made several metals' volumes over 5% too large in our tests."], "caution": "The crystal's structure or ground state is in some doubt; see the notes after the results.", "values": {"log_moment_slope_with_log_volume": 0.72, "hydrostatic_bulk_modulus_GPa": 66.8}, "structure": {"cell": {"a": 9.056, "c": 5.036}, "sites": [["Dy", "2a", 0, 0, 0], ["Mn", "8h", 0.2462, 0.7462, 0.25], ["Mn", "8i", 0.2243, 0, 0.5276], ["Mn", "8i", 0.3518, 0, 0.0363]], "relaxed_in": "r²SCAN", "starting_structure": "a measured one from the Crystallography Open Database"}, "ground_state": {"method": "r²SCAN", "program": "our DFT code", "energy_above_hull_meV_per_atom": 12, "magnetic_order_without_4f_moments": "antiferromagnetic", "kind_of_order_is_decided_in_this_method": false}, "notes_on_the_results": {"notes": ["With 2% less and more volume (steps of 0.02 in ln V), and the shape and atoms relaxed, in the same magnetic order, the pressure changes by +1.38 and −1.29 GPa, which is a bulk modulus of 66.8 GPa. Each 1% of volume changes a by 0.32% and c by 0.36%.", "The integral of the spin density's size, which is 3.64 μB per atom, changes by −1.48% when squeezed and by +1.41% when stretched, so d ln m/d ln V is 0.72.", "The remaining notes are on the crystal's structure and ground state.", "Its volume ends 18% larger than in the measured structure from which it began, which is beyond the usual error.", "The crystal's relaxation began in space group I4/mmm with 13 atoms in the primitive cell, and didn't keep that symmetry.", "The magnetic order is undecided, since the runs disagree on how the lowest states rank.", "Against the structure on which the magnetic orders were first compared, the lowest one's relaxation strains the crystal by up to 1.8% and shifts atoms by up to 0.19 Å."]}, "run_times": {"this_property": ["Our DFT code, r²SCAN relaxation in a fixed cell, 5 runs (26 atoms, 250 k-points, spin-polarised): from 3.0 min (1 step) to 8.9 min (5 steps) on 16 vCPUs (Intel Xeon), summing to 28 min."]}}